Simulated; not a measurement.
{"formula": "Na2Be4(B2O5)(BO3)2", "space_group": "P1", "property": "relaxed structure and ground state", "method": {"name": "PBEsol", "program": "dft", "in_general": "The crystal is relaxed with density functional theory in a plane-wave PAW code, using PBEsol, a GGA functional, with spin. DFT starts from a learned potential's guess (PET-MAD or PET-OMat) where that lies near the starting structure, and from the starting structure too where the guess goes far. A few collinear magnetic orders are tried wherever a moment survives, and the relaxation keeps the starting symmetry unless such an order lowers it. All this is at 0 K, for perfectly ordered crystals, without zero-point energy, spin–orbit coupling, a Hubbard U or long-range dispersion forces."}, "values": {"volume_Å3_per_atom": 9.63, "density_g_per_cm3": 2.47, "formation_energy_eV_per_atom": -2.55, "band_gap_eV": 4.95, "least_direct_gap_eV": 4.95, "magnetic_order": "none"}, "structure": {"cell": {"a": 8.849, "b": 12.775, "c": 15.261, "alpha": 89.99, "beta": 89.97, "gamma": 69.65}, "sites": [["Na", "1a", 0, 0, 0], ["Na", "1a", 0.0002, 0.5049, 0.6607], ["Na", "1a", 0.0226, 0.4359, 0.2028], ["Na", "1a", 0.0273, 0.9534, 0.532], ["Na", "1a", 0.1116, 0.5434, 0.9014], ["Na", "1a", 0.1202, 0.9869, 0.7607], ["Na", "1a", 0.1252, 0.4687, 0.4355], ["Na", "1a", 0.1804, 0.9113, 0.2966], ["Na", "1a", 0.4745, 0.0312, 0.7947], ["Na", "1a", 0.5204, 0.488, 0.9371], ["Na", "1a", 0.5246, 0.9633, 0.2586], ["Na", "1a", 0.5262, 0.4172, 0.4032], ["Na", "1a", 0.6215, 0.0061, 0.0383], ["Na", "1a", 0.6233, 0.5121, 0.6978], ["Na", "1a", 0.6445, 0.964, 0.5084], ["Na", "1a", 0.6565, 0.4391, 0.1584], ["Be", "1a", 0.0331, 0.7946, 0.8861], ["Be", "1a", 0.0337, 0.2658, 0.0597], ["Be", "1a", 0.0426, 0.2742, 0.5505], ["Be", "1a", 0.0602, 0.7432, 0.3916], ["Be", "1a", 0.0967, 0.1887, 0.8883], ["Be", "1a", 0.1027, 0.689, 0.054], ["Be", "1a", 0.1056, 0.1533, 0.3954], ["Be", "1a", 0.111, 0.6611, 0.5605], ["Be", "1a", 0.2888, 0.2984, 0.8053], ["Be", "1a", 0.3005, 0.7789, 0.6357], ["Be", "1a", 0.3076, 0.2562, 0.3076], ["Be", "1a", 0.3137, 0.7722, 0.1445], ["Be", "1a", 0.3298, 0.1833, 0.6442], ["Be", "1a", 0.3328, 0.701, 0.8076], ["Be", "1a", 0.3325, 0.1791, 0.1359], ["Be", "1a", 0.356, 0.6542, 0.3017], ["Be", "1a", 0.5315, 0.2821, 0.0612], ["Be", "1a", 0.5386, 0.7905, 0.8957], ["Be", "1a", 0.5434, 0.2556, 0.5544], ["Be", "1a", 0.5489, 0.7573, 0.3886], ["Be", "1a", 0.5895, 0.1932, 0.8941], ["Be", "1a", 0.6055, 0.6711, 0.0508], ["Be", "1a", 0.6096, 0.6796, 0.5595], ["Be", "1a", 0.6163, 0.1497, 0.3868], ["Be", "1a", 0.7904, 0.2943, 0.8095], ["Be", "1a", 0.8059, 0.7651, 0.1458], ["Be", "1a", 0.8066, 0.7871, 0.6372], ["Be", "1a", 0.8135, 0.2557, 0.3051], ["Be", "1a", 0.8277, 0.6985, 0.8043], ["Be", "1a", 0.8326, 0.1685, 0.1376], ["Be", "1a", 0.8343, 0.1908, 0.6459], ["Be", "1a", 0.8525, 0.6573, 0.3113], ["B", "1a", 0.0603, 0.2405, 0.723], ["B", "1a", 0.0712, 0.727, 0.7235], ["B", "1a", 0.0765, 0.1975, 0.2244], ["B", "1a", 0.0814, 0.7106, 0.2232], ["B", "1a", 0.3017, 0.2477, 0.9734], ["B", "1a", 0.3049, 0.4851, 0.0913], ["B", "1a", 0.3107, 0.7486, 0.975], ["B", "1a", 0.3145, 0.9866, 0.9367], ["B", "1a", 0.3156, 0.4618, 0.2599], ["B", "1a", 0.321, 0.9729, 0.1068], ["B", "1a", 0.3285, 0.9803, 0.6061], ["B", "1a", 0.329, 0.2058, 0.4732], ["B", "1a", 0.3321, 0.7091, 0.4738], ["B", "1a", 0.3389, 0.9598, 0.4366], ["B", "1a", 0.3425, 0.4895, 0.7635], ["B", "1a", 0.3461, 0.4599, 0.592], ["B", "1a", 0.5642, 0.747, 0.7234], ["B", "1a", 0.565, 0.2313, 0.7252], ["B", "1a", 0.5723, 0.2088, 0.223], ["B", "1a", 0.5879, 0.6959, 0.2221], ["B", "1a", 0.7993, -0.0052, 0.8496], ["B", "1a", 0.8071, 0.2394, 0.9743], ["B", "1a", 0.8159, 0.7405, 0.9742], ["B", "1a", 0.8157, 0.4741, 0.516], ["B", "1a", 0.817, 0.2219, 0.4734], ["B", "1a", 0.8183, 0.9888, 0.6807], ["B", "1a", 0.819, 0.4581, 0.3498], ["B", "1a", 0.8246, 0.7222, 0.4729], ["B", "1a", 0.833, 0.9655, 0.1807], ["B", "1a", 0.8386, 0.4903, 0.8457], ["B", "1a", 0.8408, 0.471, 0.0146], ["B", "1a", 0.8641, 0.9508, 0.3505], ["O", "1a", 0.0032, 0.7137, 0.1454], ["O", "1a", 0.0088, 0.1808, 0.3016], ["O", "1a", 0.0132, 0.6934, 0.3007], ["O", "1a", 0.1864, 0.0226, 0.4124], ["O", "1a", 0.1993, 0.531, 0.5658], ["O", "1a", 0.2067, 0.2559, 0.7225], ["O", "1a", 0.2094, 0.5616, 0.0347], ["O", "1a", 0.2129, 0.7483, 0.7223], ["O", "1a", 0.2103, 0.0601, 0.8805], ["O", "1a", 0.2161, 0.2231, 0.2234], ["O", "1a", 0.2186, 0.2623, 0.896], ["O", "1a", 0.2267, 0.2408, 0.0509], ["O", "1a", 0.228, 0.7269, 0.2257], ["O", "1a", 0.2291, 0.759, 0.8964], ["O", "1a", 0.2295, 0.7578, 0.0529], ["O", "1a", 0.2424, 0.726, 0.5499], ["O", "1a", 0.2423, 0.2262, 0.5499], ["O", "1a", 0.2462, 0.4781, 0.1761], ["O", "1a", 0.2461, 0.2125, 0.3957], ["O", "1a", 0.2495, 0.9105, 0.6305], ["O", "1a", 0.2609, 0.4278, 0.7996], ["O", "1a", 0.2602, 0.9759, 0.0214], ["O", "1a", 0.2591, 0.6991, 0.3961], ["O", "1a", 0.2856, 0.3858, 0.3141], ["O", "1a", 0.3055, 0.8969, 0.1649], ["O", "1a", 0.3521, 0.0556, 0.6621], ["O", "1a", 0.3806, 0.5682, 0.8108], ["O", "1a", 0.3937, 0.0474, 0.1296], ["O", "1a", 0.3928, 0.9716, 0.5211], ["O", "1a", 0.4006, 0.4686, 0.6773], ["O", "1a", 0.4043, 0.5239, 0.2871], ["O", "1a", 0.4442, 0.8879, 0.3798], ["O", "1a", 0.4437, 0.383, 0.5365], ["O", "1a", 0.4548, 0.4136, 0.0681], ["O", "1a", 0.4628, 0.2354, 0.9752], ["O", "1a", 0.4652, 0.9215, 0.911], ["O", "1a", 0.4744, 0.7251, 0.9724], ["O", "1a", 0.4839, 0.7491, 0.8009], ["O", "1a", 0.4872, 0.225, 0.8029], ["O", "1a", 0.4889, 0.7052, 0.4749], ["O", "1a", 0.4895, 0.2184, 0.1458], ["O", "1a", 0.4941, 0.1825, 0.4739], ["O", "1a", 0.498, 0.2119, 0.6482], ["O", "1a", 0.499, 0.7219, 0.6474], ["O", "1a", 0.505, 0.1866, 0.2987], ["O", "1a", 0.5094, 0.6938, 0.1448], ["O", "1a", 0.5127, 0.6939, 0.3007], ["O", "1a", 0.6901, 0.5409, 0.0357], ["O", "1a", 0.695, 0.0636, 0.908], ["O", "1a", 0.7058, 0.2545, 0.7249], ["O", "1a", 0.7096, 0.7635, 0.7225], ["O", "1a", 0.72, 0.2222, 0.2232], ["O", "1a", 0.7179, 0.2604, 0.8987], ["O", "1a", 0.7217, 0.0208, 0.3835], ["O", "1a", 0.7253, 0.5531, 0.5728], ["O", "1a", 0.7304, 0.2415, 0.053], ["O", "1a", 0.7338, 0.7521, 0.5483], ["O", "1a", 0.7342, 0.2272, 0.3953], ["O", "1a", 0.7355, 0.7467, 0.8963], ["O", "1a", 0.7383, 0.225, 0.5512], ["O", "1a", 0.7399, 0.7355, 0.0516], ["O", "1a", 0.7411, 0.7003, 0.2227], ["O", "1a", 0.7448, -0.0025, 0.7632], ["O", "1a", 0.7456, 0.7267, 0.3949], ["O", "1a", 0.7478, 0.8974, 0.1612], ["O", "1a", 0.752, 0.4625, 0.4337], ["O", "1a", 0.7579, 0.4245, 0.8155], ["O", "1a", 0.7963, 0.3842, 0.2911], ["O", "1a", 0.8085, 0.9099, 0.6237], ["O", "1a", 0.8463, 0.042, 0.1216], ["O", "1a", 0.8663, 0.5678, 0.7925], ["O", "1a", 0.8979, 0.059, 0.6587], ["O", "1a", 0.9028, 0.478, 0.9309], ["O", "1a", 0.9031, 0.5261, 0.3282], ["O", "1a", 0.9063, 0.9583, 0.2626], ["O", "1a", 0.9297, 0.3941, 0.0735], ["O", "1a", 0.9504, 0.9255, 0.8727], ["O", "1a", 0.968, 0.4059, 0.5374], ["O", "1a", 0.9723, 0.7403, 0.9729], ["O", "1a", 0.9718, 0.2141, 0.9732], ["O", "1a", 0.9765, 0.2108, 0.4734], ["O", "1a", 0.9768, 0.875, 0.4013], ["O", "1a", 0.9834, 0.2388, 0.6453], ["O", "1a", 0.9881, 0.2266, 0.8002], ["O", "1a", 0.9907, 0.6883, 0.4742], ["O", "1a", 0.9959, 0.7264, 0.8021], ["O", "1a", 1.0008, 0.7059, 0.6482], ["O", "1a", 1.0013, 0.1953, 0.1458]], "relaxed_in": "PBEsol", "starting_structure": "a measured one from the Crystallography Open Database", "before_relaxation": {"space_group": "P1", "cell": {"a": 8.844, "b": 12.735, "c": 15.25, "alpha": 89.93, "beta": 89.99, "gamma": 69.72}, "sites": [["Na", "1a", 0, 0, 0], ["Na", "1a", 0.0025, 0.5098, 0.6592], ["Na", "1a", 0.0174, 0.4469, 0.1992], ["Na", "1a", 0.0224, 0.9625, 0.5289], ["Na", "1a", 0.1113, 0.5504, 0.8976], ["Na", "1a", 0.1203, 0.9934, 0.7582], ["Na", "1a", 0.124, 0.4772, 0.4324], ["Na", "1a", 0.1764, 0.9208, 0.2933], ["Na", "1a", 0.472, 0.0388, 0.7917], ["Na", "1a", 0.5167, 0.4963, 0.934], ["Na", "1a", 0.5195, 0.9737, 0.256], ["Na", "1a", 0.5231, 0.4264, 0.3996], ["Na", "1a", 0.6191, 0.0129, 0.0351], ["Na", "1a", 0.6266, 0.5157, 0.694], ["Na", "1a", 0.6404, 0.9753, 0.5073], ["Na", "1a", 0.6527, 0.4481, 0.1559], ["Be", "1a", 0.0294, 0.8028, 0.8827], ["Be", "1a", 0.0321, 0.2748, 0.0568], ["Be", "1a", 0.0405, 0.2827, 0.5473], ["Be", "1a", 0.0571, 0.751, 0.3886], ["Be", "1a", 0.0942, 0.1981, 0.8851], ["Be", "1a", 0.1, 0.6957, 0.051], ["Be", "1a", 0.1042, 0.1602, 0.3929], ["Be", "1a", 0.1083, 0.6684, 0.5578], ["Be", "1a", 0.2859, 0.3081, 0.802], ["Be", "1a", 0.2971, 0.7875, 0.6321], ["Be", "1a", 0.3056, 0.2641, 0.3047], ["Be", "1a", 0.3092, 0.7814, 0.1414], ["Be", "1a", 0.3294, 0.1906, 0.6412], ["Be", "1a", 0.3289, 0.7095, 0.8042], ["Be", "1a", 0.3299, 0.1873, 0.1324], ["Be", "1a", 0.3536, 0.662, 0.2982], ["Be", "1a", 0.5298, 0.2902, 0.0581], ["Be", "1a", 0.5354, 0.7984, 0.8928], ["Be", "1a", 0.5425, 0.2648, 0.5514], ["Be", "1a", 0.5459, 0.7662, 0.3854], ["Be", "1a", 0.5873, 0.201, 0.8906], ["Be", "1a", 0.6022, 0.6788, 0.0479], ["Be", "1a", 0.6065, 0.6871, 0.557], ["Be", "1a", 0.6148, 0.1574, 0.3841], ["Be", "1a", 0.7879, 0.3041, 0.8077], ["Be", "1a", 0.8017, 0.7743, 0.1429], ["Be", "1a", 0.8032, 0.7953, 0.6339], ["Be", "1a", 0.8116, 0.2641, 0.302], ["Be", "1a", 0.8241, 0.706, 0.8007], ["Be", "1a", 0.8313, 0.1758, 0.1346], ["Be", "1a", 0.8325, 0.1986, 0.643], ["Be", "1a", 0.8495, 0.6652, 0.3087], ["B", "1a", 0.0581, 0.2491, 0.7201], ["B", "1a", 0.0668, 0.736, 0.7201], ["B", "1a", 0.0751, 0.2052, 0.2217], ["B", "1a", 0.0776, 0.719, 0.2201], ["B", "1a", 0.2983, 0.2576, 0.9704], ["B", "1a", 0.3018, 0.4925, 0.0885], ["B", "1a", 0.3069, 0.7564, 0.9718], ["B", "1a", 0.3118, 0.9954, 0.9335], ["B", "1a", 0.3141, 0.4692, 0.2566], ["B", "1a", 0.3169, 0.982, 0.1032], ["B", "1a", 0.3259, 0.9886, 0.6025], ["B", "1a", 0.3265, 0.2142, 0.4708], ["B", "1a", 0.3291, 0.7163, 0.4704], ["B", "1a", 0.3363, 0.9676, 0.4331], ["B", "1a", 0.3386, 0.4991, 0.7599], ["B", "1a", 0.3451, 0.4696, 0.5889], ["B", "1a", 0.56, 0.7553, 0.7199], ["B", "1a", 0.5625, 0.241, 0.722], ["B", "1a", 0.5708, 0.2164, 0.22], ["B", "1a", 0.585, 0.7037, 0.2192], ["B", "1a", 0.7959, 0.003, 0.8471], ["B", "1a", 0.8056, 0.2468, 0.9714], ["B", "1a", 0.8122, 0.749, 0.9709], ["B", "1a", 0.8126, 0.482, 0.5125], ["B", "1a", 0.8151, 0.2298, 0.4704], ["B", "1a", 0.8161, 0.9964, 0.678], ["B", "1a", 0.8167, 0.4661, 0.3471], ["B", "1a", 0.8209, 0.7303, 0.4698], ["B", "1a", 0.83, 0.973, 0.179], ["B", "1a", 0.8353, 0.499, 0.8435], ["B", "1a", 0.8389, 0.4804, 0.0116], ["B", "1a", 0.8614, 0.9582, 0.3486], ["O", "1a", 0, 0.7215, 0.1423], ["O", "1a", 0.0072, 0.1879, 0.2985], ["O", "1a", 0.0105, 0.701, 0.2976], ["O", "1a", 0.1843, 0.0297, 0.4107], ["O", "1a", 0.1979, 0.5389, 0.5634], ["O", "1a", 0.2043, 0.2634, 0.7195], ["O", "1a", 0.2068, 0.5687, 0.0318], ["O", "1a", 0.2081, 0.7584, 0.719], ["O", "1a", 0.2094, 0.0693, 0.8768], ["O", "1a", 0.2144, 0.2308, 0.2205], ["O", "1a", 0.2153, 0.273, 0.893], ["O", "1a", 0.2244, 0.2505, 0.0481], ["O", "1a", 0.2242, 0.735, 0.2226], ["O", "1a", 0.2254, 0.768, 0.8933], ["O", "1a", 0.2256, 0.7662, 0.0497], ["O", "1a", 0.2391, 0.735, 0.5465], ["O", "1a", 0.2398, 0.2351, 0.5467], ["O", "1a", 0.2416, 0.4859, 0.1728], ["O", "1a", 0.2447, 0.2201, 0.3927], ["O", "1a", 0.2468, 0.9201, 0.6258], ["O", "1a", 0.2545, 0.4376, 0.7924], ["O", "1a", 0.2555, 0.9848, 0.0178], ["O", "1a", 0.2571, 0.7049, 0.3931], ["O", "1a", 0.285, 0.3937, 0.311], ["O", "1a", 0.2996, 0.9064, 0.1613], ["O", "1a", 0.3532, 0.0625, 0.658], ["O", "1a", 0.3751, 0.5769, 0.8082], ["O", "1a", 0.3909, 0.0552, 0.1254], ["O", "1a", 0.3922, 0.9803, 0.5174], ["O", "1a", 0.4007, 0.4792, 0.6742], ["O", "1a", 0.4037, 0.5311, 0.2819], ["O", "1a", 0.4402, 0.8964, 0.3763], ["O", "1a", 0.4438, 0.3934, 0.5339], ["O", "1a", 0.452, 0.4222, 0.0659], ["O", "1a", 0.46, 0.2443, 0.972], ["O", "1a", 0.4625, 0.9301, 0.9092], ["O", "1a", 0.4704, 0.7326, 0.9692], ["O", "1a", 0.4804, 0.7574, 0.7976], ["O", "1a", 0.4844, 0.235, 0.7996], ["O", "1a", 0.4855, 0.713, 0.4713], ["O", "1a", 0.4882, 0.2256, 0.1429], ["O", "1a", 0.4914, 0.1917, 0.4707], ["O", "1a", 0.4961, 0.2211, 0.645], ["O", "1a", 0.4957, 0.7302, 0.6441], ["O", "1a", 0.5042, 0.1928, 0.2956], ["O", "1a", 0.5056, 0.7025, 0.1416], ["O", "1a", 0.51, 0.7018, 0.2974], ["O", "1a", 0.6881, 0.5491, 0.0326], ["O", "1a", 0.69, 0.071, 0.9044], ["O", "1a", 0.7025, 0.2645, 0.7218], ["O", "1a", 0.7059, 0.7716, 0.7191], ["O", "1a", 0.7174, 0.2304, 0.22], ["O", "1a", 0.7169, 0.267, 0.8955], ["O", "1a", 0.72, 0.0286, 0.382], ["O", "1a", 0.722, 0.5607, 0.5693], ["O", "1a", 0.7288, 0.2491, 0.05], ["O", "1a", 0.7309, 0.7604, 0.5451], ["O", "1a", 0.7321, 0.2351, 0.3921], ["O", "1a", 0.7324, 0.755, 0.8931], ["O", "1a", 0.7364, 0.2334, 0.5482], ["O", "1a", 0.7355, 0.7455, 0.0484], ["O", "1a", 0.7384, 0.7074, 0.2192], ["O", "1a", 0.7413, 0.0055, 0.7604], ["O", "1a", 0.7425, 0.7351, 0.3914], ["O", "1a", 0.745, 0.9058, 0.1601], ["O", "1a", 0.7489, 0.4701, 0.4306], ["O", "1a", 0.753, 0.4337, 0.8154], ["O", "1a", 0.7941, 0.3926, 0.2882], ["O", "1a", 0.806, 0.9188, 0.6212], ["O", "1a", 0.8453, 0.0487, 0.1197], ["O", "1a", 0.8631, 0.5754, 0.7892], ["O", "1a", 0.8957, 0.0671, 0.6572], ["O", "1a", 0.9011, 0.4884, 0.9285], ["O", "1a", 0.9014, 0.5335, 0.3259], ["O", "1a", 0.903, 0.9671, 0.2608], ["O", "1a", 0.9279, 0.4038, 0.0701], ["O", "1a", 0.9465, 0.9344, 0.8699], ["O", "1a", 0.9655, 0.4145, 0.534], ["O", "1a", 0.9684, 0.7486, 0.9699], ["O", "1a", 0.9691, 0.2234, 0.9701], ["O", "1a", 0.9747, 0.2181, 0.4702], ["O", "1a", 0.9746, 0.883, 0.3982], ["O", "1a", 0.9812, 0.247, 0.6426], ["O", "1a", 0.9853, 0.236, 0.7972], ["O", "1a", 0.9874, 0.6957, 0.471], ["O", "1a", 0.9923, 0.7348, 0.799], ["O", "1a", 0.9978, 0.714, 0.645], ["O", "1a", 0.9995, 0.2037, 0.1427]]}}, "measured": ["The calculation began from the structure of COD 4121298 (Journal of the American Chemical Society, 2013, doi:10.1021/ja410543w)."], "notes_on_the_results": {"notes": ["Relaxed Na₂Be₄(B₂O₅)(BO₃)₂: space group P1, 168 atoms in the primitive cell, 9.63 Å³ per atom, 2.47 g/cm³", "Neighbours: Na1 has 7 O (3 at 2.24 to 2.27 and 4 at 2.69 to 3.16 Å) and 2 Be at 3.00 and 3.07 Å [2 more O at 3.28 to 3.35 Å]. Na2 and Na7 have 7 O (5 at 2.32 to 2.70 and 2 at 3.03 to 3.21 Å) and 1 Be at 2.94 to 3.08 Å [more O from 3.33 Å]. Na3 has 6 O (3 at 2.26 to 2.29 and 3 at 2.68 to 2.77 Å) [1 more O at 3.26 Å]. Na4 and Na13 have 6 O at 2.29 to 2.93 Å [more O from 3.03 Å]. Na5 has 7 O (3 at 2.23 to 2.32 and 4 at 2.62 to 2.86 Å) [1 more O at 3.27 Å]. Na6 has 7 O (4 at 2.32 to 2.57 and 3 at 2.91 to 2.94 Å) [1 more O at 3.28 Å]. Na8 has 7 O (6 at 2.27 to 2.58 and 1 at 2.97 Å) and 1 Be at 2.91 Å [2 more O at 3.25 to 3.27 Å]. Na9 has 6 O at 2.27 to 2.74 Å [2 more O at 3.22 to 3.27 Å]. Na10 has 7 O (3 at 2.33 to 2.38 and 4 at 2.71 to 2.98 Å) [2 more O at 3.34 to 3.39 Å]. Na11 has 6 O (3 at 2.31 to 2.38 and 3 at 2.77 to 2.86 Å) [2 more O at 3.28 to 3.36 Å]. Na12 has 5 O at 2.25 to 2.67 Å [1 more O at 2.85 Å]. Na14 has 7 O (3 at 2.23 to 2.25 and 4 at 2.63 to 3.14 Å) and 1 Be at 2.98 Å [1 more O at 3.25 Å]. Na15 has 5 O (3 at 2.20 to 2.23 and 2 at 2.61 to 2.69 Å) [1 more O at 3.02 Å]. Na16 has 8 O at 2.35 to 3.06 Å and 1 Be at 3.00 Å [2 more O at 3.50 to 3.53 Å]. Be1 to Be32 have 4 O at 1.57 to 1.69 Å [BeO₄ tetrahedron, angles 104 to 118°]. B1 to B32 have 3 O at 1.36 to 1.41 Å. O1 to O3, O11, O12, O14, O17, O38, O40, O41, O43, O47, O51, O59 to O62, O64, O81, O83 and O88 have 1 B at 1.37 to 1.38 Å and 2 Be at 1.62 to 1.67 Å. O4, O25, O26, O31, O36, O54, O55, O67, O68 and O76 have 1 B at 1.36 to 1.37 Å, 1 Be at 1.58 to 1.61 Å and 2 Na (1 at 2.23 to 2.35 and 1 at 2.62 to 2.91 Å). O5, O9, O20, O28, O32, O34, O48, O65, O72, O74, O78 and O82 have 1 B at 1.36 to 1.37 Å, 1 Be at 1.57 to 1.61 Å and 2 Na at 2.29 to 2.59 Å. O6 has 1 B at 1.38 Å, 2 Be at 1.64 and 1.66 Å and 2 Na at 3.21 and 3.22 Å. O7, O21 and O33 have 1 B at 1.36 Å, 1 Be at 1.58 to 1.60 Å and 2 Na (1 at 2.23 to 2.25 and 1 at 2.98 to 3.06 Å). O8, O10, O16, O23, O35, O37, O42, O45, O52, O53, O56, O80 and O84 to O86 have 1 B at 1.37 to 1.39 Å, 2 Be at 1.63 to 1.69 Å and 1 Na at 2.67 to 2.97 Å. O13, O39, O44, O57, O58, O79 and O87 have 1 B at 1.38 to 1.39 Å, 2 Be at 1.63 to 1.68 Å and 1 Na at 2.49 to 2.63 Å. O15, O19, O46 and O50 have 1 B at 1.37 to 1.38 Å, 2 Be at 1.62 to 1.67 Å and 1 Na at 3.06 to 3.16 Å. O18, O22, O29, O30, O63, O66, O73 and O75 have 2 B at 1.40 to 1.41 Å (130 to 140° apart) and 1 Na at 2.20 to 2.35 Å. O24, O27, O49 and O71 have 1 B at 1.36 to 1.37 Å, 1 Be at 1.59 to 1.61 Å and 3 Na (1 at 2.29 to 2.35 and 2 at 2.65 to 2.90 Å). O69, O70 and O77 have 1 B at 1.36 to 1.37 Å, 1 Be at 1.59 to 1.60 Å and 2 Na (1 at 2.23 to 2.27 and 1 at 2.53 to 2.60 Å). The shortest Be–Be distance is 2.74 Å, Na–B 2.74 Å and Na–Na 3.30 Å.", "DFT ends in this structure both from the starting structure and from a learned potential's guess.", "Formation energy: −2.550 eV per atom, from bcc Na (space group Im-3m), hcp Be (space group P6_3/mmc), α-rhombohedral B (space group R-3m) and O₂ molecules.", "Magnetism: no moments survive from a start with parallel spins.", "Band gap (PBEsol): 4.95 eV, direct, at Γ."]}, "run_times": {"this_calculation": ["The learned potential PET-MAD, first guess at the structure, which DFT may not use (168 atoms): 5.6 min on 4 vCPUs (AMD EPYC).", "PBEsol single point, 3 runs (168 atoms): from 67 s (8 k-points, spin-polarised) to 2.4 min (32 k-points) on 16 vCPUs, summing to 4.7 min.", "PBEsol relaxation, 2 runs (168 atoms): 38 s (6 k-points, 5 steps) and 77 s (8 k-points, 6 steps) on 16 vCPUs (AMD EPYC).", "PBEsol single point with band energies, 2 runs (168 atoms, 8 k-points): 1.8 min (bands at 15 k-points) and 2.8 min (bands at 44 k-points) on 16 vCPUs.", "Together these used 3.3 vCPU-hours."]}}